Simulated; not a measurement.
{"step": "Ti(CH3)* + H* → Ti* + CH4*", "face": "γ-TiAl(110)", "about": "Part of a network of reactions for the thermal atomic layer deposition of TiAl on itself. The slab was cut from the crystal at rev-vdW-DF2's lattice (a = 2.808, c = 4.064 Å), and is 8.4 Å thick, with its lowest 57% of atoms held and Al outermost. Its indices are those of the usual four-atom cell, whose a is √2 times that one. In rev-vdW-DF2 it had the lowest surface energy, by only 1 to 3%, of 8 endings of 5 low-index faces that aren't polar, each in its smallest cell, at chemical potentials midway between those of the film's equilibria with its two neighbouring solids. In rev-vdW-DF2's tests of this slab with Cl, CO and an adatom, a finer k-mesh than the energies' moved an energy of adsorption by up to 0.02 eV (1.3%), a wider cell (where the site was the same) by 0.02 eV (1.4%), and more held layers by 0.09 eV (6.0%), where the percentages are of those energies' mean size. The film is taken to be this form of the crystal, though it may grow in another, or be amorphous. The clean slab has no moment in rev-vdW-DF2, but r²SCAN+rVV10 has a magnetic state that is 5 meV an atom lower, which isn't used.", "method": "Plane-wave PAW DFT in our DFT code. rev-vdW-DF2 made the structures and vibrations, from starts that learned potentials proposed, and r²SCAN+rVV10, optB88-vdW and RPBE are single points on those structures. optB88-vdW is close kin to rev-vdW-DF2, so their agreement shows little, and RPBE has no dispersion, so it binds large fragments too weakly. A star marks what is adsorbed. Each fragment is alone in its cell on a clean face, where a film that grows is crowded and rough. Energies are electronic, with no zero-point energy unless they say so. The slab is Al48Ti36, with its lowest 48 atoms held, in a cell of 1.37 nm² by 25 Å, with a dipole correction. Its k-mesh is 2×2 shifted for structures and 3×3 for energies, which are extrapolated from a Gaussian smearing of 0.2 eV. Each energy had a search for lower electronic states. rev-vdW-DF2's also tested for a magnet, and the other methods have spin only where it found one. Wavenumbers are with the slab held still, so by the reduced mass the stretch of a bond to one of its atoms is too low, by up to about half where that atom is much the lighter. Reactants and products are each at their lowest found, and apart, from runs that aren't among those timed here. Atoms count as bonded within 1.22 times the sum of their covalent radii plus 0.1 Å, and hollows of different stacking aren't told apart.", "search": "The learned potential PET-MAD began 36 scans and 80 guesses with the bonds half made, and refined the lowest, which it also tried at 24 other places. Another learned potential climbed from 32 copies of the lowest tops. DFT tried 2 of the lowest paths, and a lower one may exist. Moves between sites and conformers are taken to be faster than the step. One calculator jumped between all these structures, which is the likely cause of any warning on its trajectory's energy.", "known_errors": ["Against 15 barriers of small molecules on Ru, Rh, Ir and NiAl, derived from measurements (three are those of functionals that match molecular beams, one of them RPBE), the mean absolute error was 0.41 eV (46% of the mean size) in rev-vdW-DF2, 0.50 (55%) in r²SCAN+rVV10, 0.35 (39%) in optB88-vdW and 0.16 (18%) in RPBE. On average rev-vdW-DF2 put the 7 from the gas 0.56 eV (77%) too low, the 5 splittings on the surface 0.29 eV (31%) too low and the 3 recombinations 0.28 eV (22%) too high. In rev-vdW-DF2, 29 differences between them of over 0.2 eV (0.87 on average) were 58% off, and 86% had the right sign. So rev-vdW-DF2 missed our pass mark (0.2 eV and 25%, with differences under 50% off and 85% right in sign). RPBE met it. Trends between faces are barely tested. No measured case had a halogen, a precursor or a large ligand, or was on Mo or a silicide.", "In all 26 whole reactions that were checked against tabulated enthalpies (of metal halides, carbonyls and RuO₄), all four methods put the way from the gaseous precursor to the film too far uphill, by a mean 1.6 to 1.9 eV a molecule (47% to 57% of the mean size). Their spread doesn't show this error, and how it's shared among the steps is unknown.", "A random 162 steps were searched again on PET-MAD alone, about three times as hard and from another seed. In rev-vdW-DF2 its top was over 0.1 eV lower (about 14% of a typical barrier) in 24, and that much higher in 11. Only 10 of the lower ones were converged saddles that lead to the products, and those were at most 0.5 eV lower.", "As a test of the program alone, VASP made r²SCAN+rVV10 single points on the same structures for 1099 steps of smaller fragments without spin. Its barriers differed from our DFT code's by a mean 0.004 eV (0.6% of their mean size), and by at most 0.03."], "outcome": "The top is a saddle that was converged on DFT's forces, with a negative curvature along its mode. DFT relaxations from its two sides gave the structures before and after it. Those could stop at 0.05 eV/Å, so either may be a shelf and no true minimum. It's the highest point of a path of several stages, not all of which DFT followed.", "top_above_the_reactants_eV": {"rev-vdW-DF2": 0.9, "r²SCAN+rVV10": 0.93, "optB88-vdW": 0.91, "RPBE": 0.72, "range": "0.21 eV, 24% of their mean size (0.03 eV without RPBE)"}, "reaction_energy_eV": {"rev-vdW-DF2": 0.58, "r²SCAN+rVV10": 0.73, "optB88-vdW": 0.54, "RPBE": 0.2, "range": "0.53 eV, 103% of their mean size (0.19 eV without RPBE)", "signs": "agree"}, "rates": {"about": "By transition-state theory, at kT/h over the highest in free energy of the top and the two sides, with no tunnelling, diffusion or count of equivalent paths. Where two fragments meet, a constant is per site, and is to be multiplied by both coverages. The adsorbate's atoms vibrate harmonically on a rigid slab, with imaginary modes and those under 50 cm⁻¹ raised to that, which understates the entropy of what is loosely bound.", "°C": [200, 300, 400], "forward": {"rev-vdW-DF2_zero_point_change_to_the_top_eV": -0.03, "rev-vdW-DF2_prefactor_over_the_top_at_300_°C_per_s": "3.9e+13", "log10_rate_constant_per_s": {"rev-vdW-DF2": [4.3, 6.0, 7.2], "r²SCAN+rVV10": [4.0, 5.7, 6.9], "optB88-vdW": [4.2, 5.9, 7.1], "RPBE": [6.2, 7.5, 8.5], "range": [2.2, 1.8, 1.6], "range_without_RPBE": [0.3, 0.3, 0.3]}}, "backward": {"rev-vdW-DF2_zero_point_change_to_the_top_eV": -0.15, "rev-vdW-DF2_prefactor_over_the_top_at_300_°C_per_s": "2.4e+10", "log10_rate_constant_per_s": {"rev-vdW-DF2": [8.6, 8.9, 9.1], "r²SCAN+rVV10": [9.9, 10.0, 10.0], "optB88-vdW": [8.0, 8.4, 8.7], "RPBE": [6.4, 7.1, 7.6], "range": [3.5, 2.9, 2.4], "range_without_RPBE": [1.9, 1.6, 1.3]}}}, "in_rev-vdW-DF2": {"apart": {"Ti(CH3)*": "Ti to 4 Al and 1 Ti; C to 1 Al", "H*": "H to 1 Al and 2 Ti", "Ti*": "Ti to 4 Al and 1 Ti", "CH4*": "no bond to the slab"}, "along_the_path": {"before": {"eV_against_the_top_on_the_structures_mesh": -0.41, "parting_Ti1–C2_Å": 2.06, "forming_C2–H6_Å": 2.52, "bonded": "Ti to 4 Al and 1 Ti; H to 1 Al"}, "top": {"eV_against_the_top_on_the_structures_mesh": 0.0, "parting_Ti1–C2_Å": 2.12, "forming_C2–H6_Å": 1.54, "bonded": "Ti to 4 Al and 1 Ti"}, "after": {"eV_against_the_top_on_the_structures_mesh": -0.51, "parting_Ti1–C2_Å": 2.42, "forming_C2–H6_Å": 1.11, "bonded": "Ti to 4 Al and 1 Ti"}}, "at_the_top": {"bonds_to_the_slab_Å": {"Ti1–Ti(s)": [2.6], "Ti1–Al(s)": [2.62, 2.77, 2.78, 2.87]}, "own_bonds_Å": {"Ti1–C2": 2.12, "C2–H3": 1.11, "C2–H4": 1.09, "C2–H5": 1.11, "Ti1–H6": 1.8}, "bader_charge_e": 0.23, "bader_charges_e": {"Ti1": 0.86, "C2": -0.32, "H3": 0.0, "H4": 0.05, "H5": -0.0, "H6": -0.36}, "work_function_eV": {"clean": 4.29, "with_it": 3.96}, "d_band_centre_of_the_bonded_atoms_when_clean_eV": 1.13, "largest_move_of_a_slab_atom_Å": 0.15, "wavenumbers_cm-1": "991i 58 117 152 168 193 227 388 428 768 786 1128 1346 1397 1606 2797 2882 3062", "structure_Å": "Ti1 0.00 0.00 1.16; C2 -0.48 0.39 3.19; H3 0.50 0.92 3.27; H4 -1.18 0.80 3.92; H5 -0.34 -0.70 3.39; H6 -1.32 0.89 2.00; Ti(s) 0.04 -0.10 -1.44; Al(s) 2.18 -1.48 0.02; Al(s) -2.02 -1.51 0.01; Al(s) 2.19 1.29 0.03; Al(s) -2.02 1.32 0.13"}}, "doubts": ["Some of these results are doubtful; see the notes after them."], "notes_on_the_results": {"doubts": ["Ti(CH3)* has a moment, but r²SCAN+rVV10 would make the whole slab a magnet. So that method ran without spin, and its energy includes rev-vdW-DF2's change with spin, of -0.01 eV.", "Ti(CH3)* has a moment in RPBE that differs from rev-vdW-DF2's by over 2 μB, so that energy may include the slab's own magnetism.", "Ti* has a moment, but r²SCAN+rVV10 would make the whole slab a magnet. So that method ran without spin, and its energy includes rev-vdW-DF2's change with spin, of -0.03 eV."]}, "run_times": ["a search for a fragment's poses with the learned potential PET-MAD (89 atoms): 190 s on 16 vCPUs (Intel Xeon).", "a search for a step's saddles with the learned potential PET-MAD (90 atoms): 3,553 s on 16 vCPUs (AMD EPYC).", "rev-vdW-DF2 search for a saddle and its ends in our DFT code, with the learned potential PET-MAD choosing the steps (90 atoms): 605 s on 16 vCPUs (AMD EPYC).", "rev-vdW-DF2 relaxation of a slab in our DFT code (84 atoms): 24 s on 16 vCPUs (AMD EPYC).", "rev-vdW-DF2 single point on a slab in our DFT code, with a search for lower electronic states, 3 runs (84 to 90 atoms): 22 to 1,006 s each on 16 vCPUs (AMD EPYC, Intel Xeon).", "r²SCAN+rVV10 single point on a slab in our DFT code, with a search for lower electronic states, 2 runs (84 to 90 atoms): 85 to 133 s each on 16 vCPUs (AMD EPYC).", "optB88-vdW single point on a slab in our DFT code, with a search for lower electronic states, 2 runs (84 to 90 atoms): 35 to 47 s each on 16 vCPUs (AMD EPYC).", "RPBE single point on a slab in our DFT code, with a search for lower electronic states, 2 runs (84 to 90 atoms): 26 to 36 s each on 16 vCPUs (AMD EPYC).", "searches for saddles and their ends with a learned potential, and not DFT (90 atoms): 6 s on one shared H100.", "rev-vdW-DF2 force constants of an adsorbate by finite differences in our DFT code (90 atoms): 502 s on 16 vCPUs (AMD EPYC)."]}